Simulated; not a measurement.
{"formula": "Na2Zn3(SeO3)4·2H2O", "space_group": "C2/c", "property": "Bader charges", "method": {"name": "r²SCAN+rVV10, with Bader's analysis of the density", "program": "our DFT code", "known_error": "In our tests on over 100 crystals, our DFT code's and VASP's mean charges of an element differed by 0.01 e in the median, and by about 0.3 e at most, in perchlorates, where our DFT code's match a calculation with all the electrons."}, "notes": ["Sites are numbered by element in the order of the structure's list, and are given only where an element's atoms differ by 0.05 e or more.", "A Bader charge is not an oxidation state: in a salt it's usually smaller, and in an alloy it also counts how the atoms share the space.", "Our own script averages the atoms' charges, and gives any maximum of the density on a bond between two like atoms of a non-metal or metalloid to those atoms.", "The remaining notes are on the crystal's structure and ground state.", "The gap in r²SCAN+rVV10 is typically 20 to 30% too narrow, by our tests."], "structure": {"cell": {"a": 14.534, "b": 6.475, "c": 14.815, "beta": 102.2}, "sites": [["Na", "8f", 0.1165, 0.1516, 0.4764], ["Zn", "4e", 0, 0.1553, 0.25], ["Zn", "8f", 0.0126, 0.342, 0.8806], ["H", "8f", 0.2015, 0.5007, 0.8827], ["H", "8f", 0.2307, 0.2715, 0.3824], ["Se", "8f", 0.1108, 0.3158, 0.0993], ["Se", "8f", 0.1561, 0.1363, 0.7604], ["O", "8f", 0.0085, 0.3436, 0.1438], ["O", "8f", 0.0581, 0.0913, 0.6746], ["O", "8f", 0.0689, 0.1976, -0.0029], ["O", "8f", 0.1141, 0.4329, 0.5735], ["O", "8f", 0.1195, 0.3419, 0.8151], ["O", "8f", 0.1384, 0.074, 0.3228], ["O", "8f", 0.2565, 0.1029, 0.5812]], "relaxed_in": "r²SCAN+rVV10", "starting_structure": "a calculated one from the Materials Project"}, "values": {"mean_charges_e": {"Na": 0.9, "Zn": 1.39, "H": 0.62, "Se": 2.04, "O": -1.18}, "charges_of_unlike_sites_e": {"O1": -1.17, "O2": -1.17, "O3": -1.18, "O4": -1.17, "O5": -1.17, "O6": -1.17, "O7": -1.27}, "mean_basin_volumes_Å3": {"Na": 8.5, "Zn": 9.7, "H": 1.9, "Se": 16.6, "O": 15.5}}, "ground_state": {"method": "r²SCAN+rVV10", "program": "our DFT code", "energy_above_hull_meV_per_atom": 7, "magnetic_order": "none"}, "run_times": {"this_property": ["Our DFT code, r²SCAN+rVV10 single point with Bader charges (54 atoms, 72 k-points): 48 s on 16 vCPUs (AMD EPYC)."]}}